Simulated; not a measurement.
{"formula": "Ag2PbCdF6", "space_group": "P2_1/c", "property": "Bader charges", "method": {"name": "r²SCAN, with Bader's analysis of the density", "program": "our DFT code", "known_error": "In our tests on over 100 crystals, our DFT code's and VASP's mean charges of an element differed by 0.01 e in the median, and by about 0.3 e at most, in perchlorates, where our DFT code's match a calculation with all the electrons."}, "notes": ["A Bader charge is not an oxidation state: in a salt it's usually smaller, and in an alloy it also counts how the atoms share the space.", "Our own script averages the atoms' charges, and gives any maximum of the density on a bond between two like atoms of a non-metal or metalloid to those atoms.", "The values leave out spin–orbit coupling.", "The remaining notes are on the crystal's structure and ground state.", "r²SCAN puts Cu's and Ag's filled d levels too high, so such a compound's gap is typically 1 to 2 eV too narrow, and can close.", "With spin–orbit coupling a gap in r²SCAN is usually too narrow, so it needn't be nearer the real one than the gap without."], "values": {"mean_charges_e": {"Ag": 0.77, "Pb": 1.61, "Cd": 1.49, "F": -0.77}, "mean_basin_volumes_Å3": {"Ag": 19.6, "Pb": 20.7, "Cd": 14.1, "F": 14.2}}, "structure": {"cell": {"a": 5.939, "b": 6.215, "c": 10.414, "beta": 124.04}, "sites": [["Ag", "4e", 0.2756, 0.0719, 0.7513], ["Pb", "2a", 0, 0, 0], ["Cd", "2d", 0.5, 0, 0.5], ["F", "4e", 0.1227, 0.0765, 0.2639], ["F", "4e", 0.2722, 0.6773, 0.0764], ["F", "4e", 0.4112, 0.1982, 0.0779]], "relaxed_in": "r²SCAN", "starting_structure": "a calculated one from the Alexandria database"}, "ground_state": {"method": "r²SCAN", "program": "our DFT code", "energy_above_hull_meV_per_atom": 47, "magnetic_order": "none"}, "run_times": {"this_property": ["Our DFT code, r²SCAN single point with Bader charges (20 atoms, 120 k-points): 26 s on 16 vCPUs (Intel Xeon)."]}}